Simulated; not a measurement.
{"subject": "Diffusion of one Ga adatom on diamond(111), with one H on each top C atom", "series": ["Adatoms on diamond(111), with one H on each top C atom, in which the adatom changes"], "substrate": "The cell has C₉₆H₃₂ and one adatom, in 10.06 × 10.06 Å at 120°, and is 22.3 Å high. The slab was cut from the bulk crystal, with 3 bilayers and an H-capped back. The lowest bilayer and its H are held. Its lattice constants are r²SCAN+rVV10's. The clean slab was relaxed in each semilocal method, also from one random shake, which found nothing lower by over 0.02 eV.", "method": {"r²SCAN+rVV10": "Plane-wave PAW in the DFT code, with a cutoff of 510 eV (the middle of a smooth one), 2 × 2 k-points centred on Γ, Gaussian smearing of 0.01 eV extrapolated to zero, and a dipole correction. Spin is collinear, with a free moment. Each site and saddle is converged to 0.03 eV/Å on DFT's own forces, and each saddle's DFT curvature along its path is negative or nearly zero, unless a doubt says otherwise. Forces had an SCF tolerance of 1e-6 eV an atom, which is looser than the default. Each energy had the default, and the program's search for lower electronic states.", "rev-vdW-DF2": "Converged in the same way in the same cell, with a cutoff of 510 eV. r²SCAN+rVV10's points didn't give its barriers, so it had a search of its own, from those paths.", "PBEsol": "Converged in the same way in the same cell, with a cutoff of 510 eV. Its points began at r²SCAN+rVV10's, and it had no search of its own for other sites or paths.", "HSE06+D3(BJ)": "Single points on r²SCAN+rVV10's structures, at 510 eV, with the search for lower electronic states. D3 has its published weights, under which its coefficients can jump along a path, so the barriers are HSE06's without it. Only each route's highest saddle was repeated.", "search": "The learned potential PET-MAD-S v1.6.0 and then PET-OMat-S v1.0.0, corrected to this case's 236 r²SCAN+rVV10 points, proposed the structures. From 6 unlike places it found 3 sites and traced 4 paths between sites. Exchange with the surface's atoms isn't covered. Every energy here is DFT's, but which sites a saddle joins, and the stability of each point in other directions, rest on that corrected potential. Two uncorrected potentials also relaxed starts on and between the surface's caps. DFT tried 4 proposals of theirs, which gave no site under the lowest until then. Routes that stop at a minimum beneath the surface weren't sought.", "left_out": "The energies have no zero-point or thermal part, and no spin–orbit coupling. The cell is neutral, and the surface has no defects but those named."}, "known_errors": ["Against 87 measured barriers on flat faces, mostly of metals, r²SCAN+rVV10's median error is 26% (0.08 eV), more often too high than too low, which misses our mark of 20%. Between cases that share an adatom or a substrate and differ by over 0.1 eV, it has the right order in 169 of 186 pairs, with a mean error of 47% of the mean difference. The measurements have errors too, and those of different laboratories sometimes differ severalfold. Only 9 of them aren't on metals (Ge(001), Si(001), TiO2(110), graphene), and there the median error is 31% (0.09 eV), or 26% in PBEsol.", "Against 26 measured adsorption energies of metal atoms, nearly all on metals, r²SCAN+rVV10's median error is 26% (0.53 eV; always guessing the measured median gives 15%), and it binds too strongly in 21. That misses our mark of 10%.", "A harder search from other starts, begun on another potential, was made for 19 random cases of this sort (4 slower ones, on the less symmetric faces above all, had not ended, and may do worse). It changed 1 of 18 barriers by over 0.03 eV (+0.12 eV), and 3 more had a value in only one of the searches. Rearranged structures are only met by chance, and it met one over 0.1 eV below the usual search's lowest in 4 of those cases. In one its lowest site was 0.1 eV (3%) lower.", "Thicker or wider slabs of this sort weren't tried with an adatom."], "meanings": "An adsorption energy is from the clean slab and the free atom, and is negative where the atom binds. A barrier for hopping is the highest saddle on the lowest route that was found from the adatom's lowest site to a copy of it, less that site's energy. A structure counts as rearranged, and not as a site, if an atom of the slab has left its place, or if the adatom lies over 2 Å below where it would touch the slab from above (by covalent radii). Hydrogen isn't counted in that height, and at a site the hydrogens may have turned, and one may have left its atom, by up to 4.2 Å.", "doubts": ["Some of these results are doubtful; see the notes after them."], "energies_eV": {"barrier for hopping, in the easiest direction": {"r²SCAN+rVV10": 0.009, "PBEsol": 0.021, "HSE06": 0.002}, "adsorption energy": {"r²SCAN+rVV10": -0.295, "rev-vdW-DF2": -0.271, "PBEsol": -0.237, "HSE06+D3(BJ)": -0.395}, "adsorption energy in a structure with a surface bond to H opened": {"r²SCAN+rVV10": 0.002, "rev-vdW-DF2": 0.24, "PBEsol": 0.061}}, "not_found": ["rev-vdW-DF2 has no barrier for hopping in the easiest direction, as it didn't converge on the starting site."], "agreement_between_methods": ["The barrier for hopping spans 0.019 eV among these 3 methods, or 178% of their mean size.", "The adsorption energy spans 0.158 eV among these 4 methods, or 53% of their mean size.", "The adsorption energy in a structure with a surface bond to H opened spans 0.238 eV among these 3 methods, or 236% of their mean size.", "They agree on the sign of each energy that more than one of them gives."], "rates_per_second": {"about": "At 25, 100, 250 and 400 °C, for crossing one copy of that saddle from the site that its barrier counts from, by transition-state theory with no tunnelling or recrossing. The prefactors haven't been checked against measurements, and an error of 0.1 eV in a barrier changes a rate 49-fold at 25 °C and 5.6-fold at 400 °C.", "hopping, in the easiest direction": {"prefactor": "6.2e12, 7.8e12, 1.1e13, 1.4e13 (assumed to be kT/h, so these rates may be tenfold off or more)", "note": "The barrier is under 3 kT from 25 °C in r²SCAN+rVV10, PBEsol and HSE06. The motion is then no longer by separate hops, and the rate is only a scale.", "r²SCAN+rVV10": "4.4e12, 5.9e12, 8.9e12, 1.2e13", "PBEsol": "2.7e12, 4.0e12, 6.8e12, 9.8e12", "HSE06": "5.7e12, 7.3e12, 1.0e13, 1.4e13", "fastest_over_slowest": "2.1, 1.8, 1.5, 1.4"}}, "routes_in_r²SCAN+rVV10": {"barrier for hopping, in the easiest direction": "Routes of this height span the whole plane. On the corrected potential one of them has 7 moves, of 0.5, 0.4, 0.3, 0.6, 0.4, 0.5 and 0.8 Å, and advances by (-1.2, -2.2) Å."}, "sites_and_saddles_in_r²SCAN+rVV10": {"lowest site": {"nearest_neighbours_A": "1 H at 2.42, 1 H at 2.76, 1 H at 3.13, 1 H at 3.15, 1 C at 3.48, 1 C at 3.72", "height_over_the_clean_slab's_outermost_atom_A": 2.24, "most_displaced_atom_of_the_slab": "C, by 0.01 Å", "adatom's_Bader_charge_e": 0.02, "adatom's_Hirshfeld_moment_muB": 0.83, "cell's_moment_muB": 1.0, "highest_filled_and_lowest_empty_level_at_the_sampled_k_points_from_the_vacuum_eV": {"r²SCAN+rVV10": [-3.15, -2.54], "HSE06+D3(BJ)": [-3.27, -2.21]}, "atoms_around_the_adatom_A": "Ga 0.00 0.00 0.00; H 0.46 0.78 -2.25; H -0.79 -1.39 -2.24; H -2.05 0.78 -2.24; H 1.72 -1.39 -2.24; C 0.46 0.78 -3.36; C -0.79 -1.39 -3.35; H -0.80 2.96 -2.24; H 2.98 0.78 -2.24; C 0.46 -0.67 -3.84; C -2.05 0.78 -3.35; C 1.72 -1.40 -3.35; H 1.72 2.96 -2.24; C -0.80 1.51 -3.84"}, "saddle of the hop": {"energy_over_the_lowest_site_eV": 0.009, "nearest_neighbours_A": "1 H at 2.34, 2 H at 3.28, 2 H at 3.43, 1 C at 3.45", "height_over_the_clean_slab's_outermost_atom_A": 2.32, "most_displaced_atom_of_the_slab": "C, by 0.02 Å", "adatom's_Bader_charge_e": 0.02, "adatom's_Hirshfeld_moment_muB": 0.84, "cell's_moment_muB": 1.0, "highest_filled_and_lowest_empty_level_at_the_sampled_k_points_from_the_vacuum_eV": {"r²SCAN+rVV10": [-3.16, -2.56], "HSE06+D3(BJ)": [-3.28, -2.23]}, "adatom's_rough_share_of_the_motion_along_the_path": 0.99, "atoms_around_the_adatom_A": "Ga 0.00 0.00 0.00; H -0.20 -0.11 -2.32; H 2.32 -0.10 -2.32; H 1.07 2.06 -2.32; H 1.06 -2.29 -2.32; H -1.45 2.07 -2.32; C -0.19 -0.11 -3.44; H -1.45 -2.28 -2.32; H -2.70 -0.11 -2.32; C 1.07 0.62 -3.91; C 2.32 -0.11 -3.42; C 1.07 2.07 -3.42"}, "other site 1": {"energy_over_the_lowest_site_eV": 0.003, "nearest_neighbours_A": "1 H at 2.36, 1 H at 3.01, 1 H at 3.11, 1 H at 3.36, 1 C at 3.45", "height_over_the_clean_slab's_outermost_atom_A": 2.28, "most_displaced_atom_of_the_slab": "C, by 0.01 Å", "adatom's_Bader_charge_e": 0.02, "adatom's_Hirshfeld_moment_muB": 0.83, "cell's_moment_muB": 1.0, "highest_filled_and_lowest_empty_level_at_the_sampled_k_points_from_the_vacuum_eV": {"r²SCAN+rVV10": [-3.15, -2.56]}, "atoms_around_the_adatom_A": "Ga 0.00 0.00 0.00; H 0.56 0.19 -2.29; H -1.95 0.19 -2.28; H -0.69 -1.99 -2.28; H -0.70 2.36 -2.28; C 0.56 0.19 -3.40; H 1.81 -1.99 -2.28; H 1.81 2.36 -2.28; H 3.07 0.18 -2.28; C -1.95 0.19 -3.39; C -0.70 -1.99 -3.39; C -0.70 0.91 -3.87; C 0.56 -1.27 -3.87; C -0.70 2.37 -3.39"}, "structure with a surface bond to H opened": {"found": "Apart from the search, by a relaxation that began with the atom inside such a bond. Here one C–H bond has gone from 1.10 to 3.22 Å, with that H 1.60 Å from the adatom. Any other method relaxed this structure.", "nearest_neighbours_A": "1 H at 1.60, 1 C at 2.07", "height_over_the_clean_slab's_outermost_atom_A": 0.99, "most_displaced_atom_of_the_slab": "H, by 2.28 Å, with its neighbours 1 Ga at 1.60 Å", "adatom's_Hirshfeld_moment_muB": 0.6, "atoms_around_the_adatom_A": "Ga 0.00 0.00 0.00; H 1.14 0.72 0.86; C 0.00 0.01 -2.07; H 1.27 -2.18 -0.98; H -1.26 -2.18 -0.99; H -2.52 0.00 -0.99; H -1.26 2.20 -0.98; H 2.54 0.01 -0.99; H 1.27 2.21 -0.99; C 0.00 -1.44 -2.57; C -1.25 0.73 -2.57; C 1.26 0.73 -2.57; C 1.26 -2.17 -2.09; C -1.26 -2.17 -2.09; C -2.52 0.01 -2.09; C -1.25 2.19 -2.09; C 2.53 0.01 -2.09; C 1.27 2.19 -2.09; C -2.51 -1.45 -2.58; C 2.52 -1.44 -2.58; C 0.01 2.91 -2.58"}}, "in_the_other_searches": {"rev-vdW-DF2": {"lowest site": {"nearest_neighbours_A": "1 H at 2.51, 1 H at 2.87, 2 H at 3.23, 1 C at 3.58, 1 C at 3.84", "size_of_the_adatom's_moment_muB": 0.83}}}, "clean_surface": {"band_edges_on_a_Γ_centred_3x3_mesh_from_the_vacuum_eV": {"r²SCAN+rVV10": [-3.81, -0.71], "HSE06+D3(BJ)": [-4.24, -0.72]}, "the_same_at_the_k_points_of_the_adatom's_runs,_which_can_miss_the_edges": {"r²SCAN+rVV10": [-3.81, -0.7], "HSE06+D3(BJ)": [-4.24, -0.72]}}, "free_atom": {"moment_muB": {"r²SCAN+rVV10": 1.0, "rev-vdW-DF2": 1.0, "PBEsol": 1.0, "HSE06+D3(BJ)": 1.0}}, "notes_on_the_results": {"doubts": ["The search's lowest site opens no bond of the surface's caps. A separate start, with the atom inside one of the surface's bonds to H, ended with one C–H bond open, 0.30 eV higher in r²SCAN+rVV10. That is only a local minimum, and other such structures, which can be far lower, weren't sought.", "The search in r²SCAN+rVV10 and rev-vdW-DF2 ended with a site or path that DFT hadn't converged and that might change a barrier.", "In r²SCAN+rVV10 the routes are those of an earlier round of the search. The last round's corrected potential lost one of them, or put its site or top at a point that DFT hadn't converged, within 0.1 eV."]}, "run_times": ["r²SCAN+rVV10 relaxation of a clean slab (128 atoms): 45 s on 16 vCPUs (AMD EPYC).", "search for sites and paths on the learned potential PET-MAD-S v1.6.0 (129 atoms): 109 s on 16 vCPUs (AMD EPYC).", "r²SCAN+rVV10 single points that steer the search in the DFT code, 10 runs (129 atoms): 11 to 29 s each on one H100.", "search for sites and paths on the learned potential PET-OMat-S v1.0.0, corrected to the DFT points so far, 25 runs (129 atoms): 413 to 4,057 s each on 16 vCPUs (AMD EPYC, Intel Xeon).", "r²SCAN+rVV10 points that settle a minimum, and its search for lower states, in the DFT code, 14 runs (129 atoms): 36 to 150 s each on one H100.", "r²SCAN+rVV10 points that settle a saddle, and its search for lower states, in the DFT code, 14 runs (129 atoms): 76 to 316 s each on one H100.", "search for sites between the caps, on the learned potential PET-MAD-S v1.6.0 (129 atoms): 63 s on 16 vCPUs (AMD EPYC).", "search for sites between the caps, on the learned potential PET-OMat-S v1.0.0 (129 atoms): 105 s on 16 vCPUs (AMD EPYC).", "r²SCAN+rVV10 single point of a clean slab, with the search for lower states, in the DFT code (128 atoms): 45 s on 16 vCPUs (AMD EPYC).", "r²SCAN+rVV10 states of a free atom in the DFT code (1 atoms): 92 s on 8 vCPUs (AMD EPYC).", "r²SCAN+rVV10 single point of a clean slab, for its band edges, in the DFT code (128 atoms): 9 s on one H200.", "rev-vdW-DF2 relaxation of a clean slab, 2 runs (128 atoms): 20 to 63 s each on 16 vCPUs (AMD EPYC).", "rev-vdW-DF2 points that settle a minimum, and its search for lower states, in the DFT code, 14 runs (129 atoms): 38 to 197 s each on one H100.", "PBEsol relaxation of a clean slab, 2 runs (128 atoms): 10 to 36 s each on 16 vCPUs (AMD EPYC).", "PBEsol points that settle a minimum, and its search for lower states, in the DFT code, 4 runs (129 atoms): 28 to 87 s each on one H100.", "r²SCAN+rVV10 single points for the adatom's vibrations in the DFT code, 2 runs (129 atoms): 37 to 46 s each on one H100.", "rev-vdW-DF2 single point of a clean slab, with the search for lower states, in the DFT code (128 atoms): 54 s on 16 vCPUs (AMD EPYC).", "rev-vdW-DF2 states of a free atom in the DFT code (1 atoms): 200 s on 8 vCPUs (AMD EPYC).", "rev-vdW-DF2 points that settle a saddle, and its search for lower states, in the DFT code, 12 runs (129 atoms): 41 to 408 s each on one H100.", "rev-vdW-DF2 single points that steer the search in the DFT code, 3 runs (129 atoms): 10 to 16 s each on one H100.", "PBEsol single point of a clean slab, with the search for lower states, in the DFT code (128 atoms): 37 s on 16 vCPUs (AMD EPYC).", "PBEsol states of a free atom in the DFT code (1 atoms): 43 s on 8 vCPUs (AMD EPYC).", "PBEsol points that settle a saddle, and its search for lower states, in the DFT code (129 atoms): 126 s on one H100.", "HSE06+D3(BJ) single point of a clean slab, with the search for lower states, in the DFT code (128 atoms): 29 s on one H200.", "HSE06+D3(BJ) states of a free atom in the DFT code (1 atoms): 113 s on 8 vCPUs (AMD EPYC).", "HSE06+D3(BJ) single point of a clean slab, for its band edges, in the DFT code (128 atoms): 12 s on one H200.", "HSE06+D3(BJ) single points, with the search for lower states, in the DFT code (129 atoms): 83 s on one H100."]}